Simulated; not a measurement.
{"formula": "CaAu2Si2", "space_group": "I4/mmm", "property": "surface energy and work function", "of": {"face": "(1 0 1)", "termination": "half a plane of Ca, with Au at 0.99 Å beneath it as cut"}, "method": {"name": "r²SCAN on a slab", "program": "dft", "known_error": "In our r²SCAN tests, work functions were 0.2 eV too low on average and up to 0.7 (37 faces of 16 crystals), and five elements' mean surface energies within 21% of measurement; compounds' are untested."}, "notes": ["The surface stress is rough: in our test on one face of a metal, it went from 0.8 to 1.9 N/m with the mesh and the thickness.", "The cut leaves half of one plane on each side, and a face that ends in a whole plane can have very different values.", "The cut breaks 16.9 Ca–Au (3.32 Å), 16.9 Ca–Si (3.27 Å), 8.4 Au–Au (3.06 Å) and 8.4 Au–Si (2.56 Å) bonds per nm², for the two new faces together.", "The slab is bare and stoichiometric. A learned potential (PET-OMat) chose its cut and starting positions, from which r²SCAN relaxed it. A reconstruction may have been missed, and no other thickness was tried.", "The values leave out spin–orbit coupling."], "caution": "Some of these results are doubtful; see the notes after them.", "values": {"surface_energy_J_per_m2": 0.93, "work_function_eV": 3.32, "tensile_surface_stress_averaged_over_directions_N_per_m": 0.8, "outer_atoms_move_out_from_slab_middle_A": {"Ca": -0.26}}, "structure": {"cell": {"a": 4.329, "c": 10.056}, "sites": [["Ca", "2a", 0, 0, 0], ["Au", "4d", 0, 0.5, 0.25], ["Si", "4e", 0, 0, 0.3851]], "relaxed_in": "r²SCAN", "starting_structure": "a calculated one from the Materials Project", "slab": {"atoms": 40, "thickness_A": 15.9, "surface_cell": {"a": 4.33, "b": 10.95, "gamma": 90.0}}}, "ground_state": {"method": "r²SCAN", "program": "dft", "energy_above_hull_meV_per_atom": 0, "magnetic_order": "none"}, "notes_on_the_results": {"notes": ["Relaxing moves Au atoms by up to 1.1 Å, so the values are of a face that has rearranged, and may no longer end as it was cut.", "Another cut of this face gives 0.99 J/m², as the mean of its two sides."]}, "run_times": {"this_property": ["The learned potential PET-OMat, first guess at the structure, which DFT may not use (5 atoms): 10 s on 4 vCPUs (AMD EPYC).", "The learned potential PET-OMat, screening and relaxations of candidate slabs, 3 runs (at most 112 atoms): from 34 s (1 face) to 2.2 min (12 faces) on 16 vCPUs (Intel Xeon), summing to 3.6 min.", "r²SCAN relaxation in a fixed cell, 5 runs (cell with vacuum): from 16 s (15 atoms, 81 k-points, 4 steps) to 69 s (30 atoms, 45 k-points, 5 steps) on 16 vCPUs (AMD EPYC), summing to 3.6 min.", "r²SCAN single point, 7 runs: from 20 s (10 atoms, 1,105 k-points) to 91 s (30 atoms, 91 k-points, cell with vacuum) on 16 vCPUs (AMD EPYC), summing to 5.3 min.", "r²SCAN single point, 3 runs (5 atoms): from 15 s (13×13×13 k-mesh) to 56 s (2,275 k-points) on 4 vCPUs (AMD EPYC), summing to 1.8 min.", "Together these used 3.5 vCPU-hours.", "These runs were for 5 cuts of its faces together."]}}